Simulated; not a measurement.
{"formula": "CuSnF6", "space_group": "C2/c", "property": "lattice thermal conductivity", "of": {"temperature_K": 300}, "method": {"name": "the phonons' Boltzmann equation with three-phonon, four-phonon and isotope scattering but none by spins, and wave-like tunnelling between branches, on forces from r²SCAN", "program": "The DFT code, phono3py 4.13 and FourPhonon 1.3, with our own scripts for the force constants", "known_error": "In our test of r²SCAN near 300 K on 44 crystals that are bonded in three dimensions, it lay typically 13% above single crystals' measured values and 50% above polycrystals', and one in ten was off by a factor of 2. None of those was a metal or a magnet, or held hydrogen."}, "notes": ["The crystal is taken as perfectly ordered, and any mixing of its elements on one kind of site, as in a solid solution, would usually lower the conductivity, and greatly if their masses differ widely.", "The conductivity is a mean over directions, for the perfect lattice as it is at 0 K, whether or not that survives to this temperature.", "The force constants were fitted to the forces in 22 randomly displaced supercells, with Born charges found by perturbation theory with PBEsol+U, on the crystal as relaxed in that, with a U of 7 eV on Cu.", "The forces are those of the ferromagnetic state that was calculated, at 0 K. Heat that the spins carry is left out, and so is their scattering of phonons. That scattering would lower the lattice's part, above all where the spins are disordered. In our test at 300 K, MnF₂, MnO and MnTe, and NiO and Fe₂O₃ with a U, came out at 0.7 to 1.4 times their measured conductivities, but Cr₂O₃ at 3.4 times.", "The strongest bonds set the cubic forces' share, which says little of a loosely held atom.", "The carriers' medians are weighted by the heat that each mode carries, and that of the free path needn't be the product of the other two. These medians follow whichever modes still carry the heat, so more scattering can raise them.", "Branches are counted from the lowest at each wavevector.", "The phonons' mesh has 450 wavevectors, and a listed mode's share of the heat is that of all its equivalent wavevectors together. The modes nearest Γ also stand for the longer waves that the mesh misses, so their shares, and those of the lowest frequencies, depend on the mesh.", "Tunnelling between branches is in the conductivity, and is left out of the shares of the heat and of the medians.", "An element's sites are numbered in the order in which the structure lists them.", "The heat capacity and the diffusivity too are the vibrations' alone.", "Wavevectors q are in the reciprocal axes of the conventional cell.", "The values leave out spin–orbit coupling.", "The remaining notes are on the crystal's structure and ground state.", "r²SCAN can choose the wrong magnetic order, or give one to a crystal that really has none."], "caution": "The crystal's structure or ground state is in some doubt; see the notes after the results.", "values": {"conductivity_W_per_m_K": 2.9, "conductivity_by_axis_W_per_m_K": {"a": 2.8, "b": 2.6, "c": 3.1}, "principal_conductivities_W_per_m_K": [2.3, 2.6, 3.6], "isotopically_pure_conductivity_W_per_m_K": 2.9, "conductivity_in_100_nm_grains_W_per_m_K": 2.4, "conductivity_by_axis_within_one_100_nm_grain_W_per_m_K": {"a": 2.2, "b": 2.2, "c": 2.6}, "frequency_below_which_heat_is_carried_in_100_nm_grains_cm-1": {"50%": 62, "90%": 204}, "percent_of_heat_by_the_lowest_three_branches_in_100_nm_grains": 60, "lattice_thermal_diffusivity_mm2_per_s": 1.1, "isochoric_heat_capacity_MJ_per_m3_K": 2.71, "heat_carriers": {"median_free_path_nm": 12, "median_speed_km_per_s": 2.1, "median_lifetime_ps": 5.4, "percent_of_heat_capacity_that_carries_half_the_heat": 1.4}, "frequency_below_which_heat_is_carried_cm-1": {"50%": 54, "90%": 174}, "percent_of_heat_by_frequency_cm-1": {"0 to 50": 45, "50 to 100": 36, "100 to 150": 7, "150 to 200": 3, "200 to 250": 2, "250 to 300": 1, "300 to 350": 1, "350 to 400": 1, "over 400": 4}, "percent_of_heat_by_branch": {"1": 25, "2": 18, "3": 24, "4": 6, "5": 6, "6": 3, "7 to 48": 17}, "modes_that_carry_the_most_heat": [{"branch": 3, "at": "q = (0, 0, 1/5)", "equivalent_wavevectors": 2, "frequency_cm-1": 33, "speed_km_per_s": 4.9, "lifetime_ps": 22, "percent_of_heat": 3.4}, {"branch": 3, "at": "q = (1/9, 0, 0)", "equivalent_wavevectors": 2, "frequency_cm-1": 27, "speed_km_per_s": 4.0, "lifetime_ps": 28, "percent_of_heat": 3.1}, {"branch": 3, "at": "q = (0, 1/5, 0)", "equivalent_wavevectors": 2, "frequency_cm-1": 28, "speed_km_per_s": 3.5, "lifetime_ps": 31, "percent_of_heat": 2.7}, {"branch": 1, "at": "q = (1/9, 0, 0)", "equivalent_wavevectors": 2, "frequency_cm-1": 16, "speed_km_per_s": 2.1, "lifetime_ps": 80, "percent_of_heat": 2.4}, {"branch": 1, "at": "q = (1/9, 1/5, 0)", "equivalent_wavevectors": 4, "frequency_cm-1": 24, "speed_km_per_s": 2.1, "lifetime_ps": 36, "percent_of_heat": 2.0}, {"branch": 3, "at": "q = (1/9, 1/5, 0)", "equivalent_wavevectors": 4, "frequency_cm-1": 37, "speed_km_per_s": 3.5, "lifetime_ps": 12, "percent_of_heat": 1.8}, {"branch": 1, "at": "q = (1/9, 0, −1/5)", "equivalent_wavevectors": 2, "frequency_cm-1": 19, "speed_km_per_s": 2.3, "lifetime_ps": 51, "percent_of_heat": 1.6}, {"branch": 2, "at": "q = (0, 1/5, 1/5)", "equivalent_wavevectors": 4, "frequency_cm-1": 26, "speed_km_per_s": 2.4, "lifetime_ps": 20, "percent_of_heat": 1.4}], "heat_capacity_weighted_anharmonic_linewidth_percent_of_frequency": 3.7, "cubic_forces_at_classical_thermal_displacements_percent_of_harmonic": 20, "four_phonon_percent_of_heat_carrying_phonons_scattering": 10, "tunnelling_percent_of_conductivity": 15}, "structure": {"cell": {"a": 5.052, "b": 8.542, "c": 9.515, "beta": 94.5}, "sites": [["Cu", "4e", 0, 0.3278, 0.25], ["Sn", "4a", 0, 0, 0], ["F", "8f", 0.1371, 0.1676, 0.3775], ["F", "8f", 0.1607, 0.1538, 0.8835], ["F", "8f", 0.166, 0.4864, 0.3732]], "relaxed_in": "r²SCAN", "starting_structure": "a calculated one from the Alexandria database"}, "ground_state": {"method": "r²SCAN", "program": "dft", "energy_above_hull_meV_per_atom": 7, "magnetic_order": "ferromagnetic", "kind_of_order_is_decided_in_this_method": false}, "notes_on_the_results": {"notes": ["The direction of the lowest principal value lies 34° from a.", "The conductivity would be 10% higher without four-phonon scattering, and unchanged in the relaxation-time approximation.", "Our own correction for the longest sound waves, which phono3py's mesh samples poorly, gives 11% of the conductivity.", "The grains' walls are taken to scatter every phonon. The conductivity in grains includes 0.43 W/(m K) of tunnelling, which was calculated again with the walls' scattering added to the modes' widths. The values by axis within one grain include tunnelling.", "Tunnelling isn't calculated again for the mean values without four-phonon scattering and with one isotope of each element, but is held at 0.43 W/(m K).", "By the fitted force constants, the lowest optical mode at Γ is 57 cm⁻¹, moving the atoms mostly along b, with 53% of its kinetic energy on F (20% on F2 and 18% on F1) and 44% on Sn; and the lowest mode of the waves that double the cell, at q = (0, 0, 1/2), is 37 cm⁻¹, moving the atoms mostly along b, with 47% of its kinetic energy on F (16% on F2 and 15% on F1), 39% on Sn and 14% on Cu. Under 40 cm⁻¹ the fit can be off by tens of cm⁻¹, and can hide a weak instability. A mode can be low because its atoms are heavy, so these shares needn't show which atom is held most loosely.", "A separate calculation of its harmonic spectrum, by frozen waves, found no imaginary mode at its own wavevectors.", "The remaining notes are on the crystal's structure and ground state.", "The crystal's relaxation began in space group P-31c with 16 atoms in the primitive cell, and didn't keep that symmetry.", "The crystal lies 7 meV per atom above another structure of this formula, a measured one (COD 8103869) in space group P-1.", "The magnetic order is undecided, since the lowest states are too close to rank with confidence.", "The gap depends on the order: in r²SCAN and on the same k-points, another state, with opposed spins and no net moment, has a gap that is 0.18 eV wider.", "Without a U, the gap in r²SCAN of a compound with moments on an open d shell can be several times too narrow."]}, "run_times": {"this_property": ["Drawing of randomly displaced supercells: 4 s on 4 vCPUs (AMD EPYC).", "r²SCAN single point, 26 runs (spin-polarised): from 67 s (192 atoms, 4 k-points) to 12 min (320 atoms, 2×2×2 k-mesh) on 16 vCPUs, summing to 2.1 h.", "PBEsol+U single point, 3 runs (spin-polarised): from 12 s (16 atoms, 180 k-points) to 40 s (64 atoms, 18 k-points) on 16 vCPUs, summing to 78 s.", "PBEsol+U search for the lowest filling of the orbitals (64 atoms, 6 k-points, spin-polarised, light settings): 14 min on 16 vCPUs (Intel Xeon).", "PBEsol+U relaxation, 2 runs (64 atoms, spin-polarised): 61 s (54 k-points, 2 steps) and 92 s (18 k-points, 8 steps) on 16 vCPUs.", "PBEsol+U single point with band energies, 2 runs (16 atoms, 180 k-points, spin-polarised): 10 s (bands at 10 k-points) and 18 s (bands at 79 k-points) on 16 vCPUs.", "PBEsol+U DFPT permittivity and Born charges with their ground state (16 atoms, 42 k-points, further k-points of its own for the field's response, spin-polarised): 80 s on 16 vCPUs (Intel Xeon).", "phono3py and FourPhonon, phonon Boltzmann transport with three-phonon scattering and randomly sampled four-phonon processes, after a fit of force constants to given forces (16 atoms, 450 three-phonon q-points): 6.2 min on 16 vCPUs (AMD EPYC).", "Together these used 41 vCPU-hours."]}}